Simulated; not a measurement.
{"formula": "ZrAl2Ge2", "space_group": "Cmcm", "property": "orbital make-up of the electronic states", "method": {"name": "r²SCAN, with Löwdin's projections of the states", "program": "our DFT code", "known_error": "In our tests on 61 crystals, our DFT code and VASP agreed within 0.05 eV on a centre and 1 point on a share nine times in ten, but another choice of orbitals often changes a share by 10 to 60% of itself, and typically moves a centre by 0.1 eV, or by 0.3 for an early metal's d and 0.7 for a metal's p."}, "notes": ["Our DFT code projects the states on free atoms' orbitals, made orthogonal by Löwdin's method, and our own script averages over energy, so counts and shares are approximate.", "A shell's centre is the mean energy of the middle 80% of its filled states, over all its element's atoms, and its marks are the means around their 10% and 90% points. Its count includes its share of the bonds, so a formally empty shell has one too.", "Energies are from the Fermi level, and states are counted down to −17 eV. A shell may have gaps between its marks, so its centre is a mean and needn't be a level. Weight in a distant band can pull a mark far out, and the centre too.", "Densities of states are of both spins, and are converged to about 5%, except beside narrow peaks and in dips. Those at the Fermi level are averaged over about 0.1 eV, so beside a steep edge they take in its tail.", "The rest of the states lies in shells that aren't named, such as most elements' outer s, or in no orbital, as between the atoms. Most metals' empty p shells aren't projected on, so their neighbours' counts and shares take in part of that weight."], "values": {"filled_shells": {"Zr 4d": {"electrons_per_atom": 3.2, "centre_eV": -2.47, "lower_mark_eV": -7.1, "upper_mark_eV": -0.4}, "Al 3p": {"electrons_per_atom": 2.0, "centre_eV": -4.69, "lower_mark_eV": -9.9, "upper_mark_eV": -0.9}, "Ge 4s": {"electrons_per_atom": 1.4, "centre_eV": -8.62, "lower_mark_eV": -11.2, "upper_mark_eV": -3.8}, "Ge 4p": {"electrons_per_atom": 2.8, "centre_eV": -3.32, "lower_mark_eV": -7.6, "upper_mark_eV": -0.9}}, "states_at_the_fermi_level_per_eV_per_atom": 0.45, "mean_states_per_eV_per_atom_in_ranges_from_the_fermi_level": {"−1.5 to 0 eV": 0.44, "−0.3 to 0 eV": 0.53, "0 to 0.3 eV": 0.35, "0 to 1.5 eV": 0.31}, "shares_at_the_fermi_level_percent": {"Zr 4d": 33, "Al 3p": 26, "Ge 4p": 22, "Ge 4s": 2, "the rest": 16}, "states_at_the_fermi_level_per_eV_per_atom_of_its_element": {"Zr 4d": 0.74, "Al 3p": 0.29, "Ge 4s": 0.025, "Ge 4p": 0.25}}, "structure": {"cell": {"a": 3.826, "b": 23.693, "c": 3.837}, "sites": [["Zr", "4c", 0, 0.1579, 0.25], ["Al", "4c", 0, 0.5454, 0.25], ["Al", "4c", 0, 0.9554, 0.25], ["Ge", "4c", 0, 0.3746, 0.25], ["Ge", "4c", 0, 0.7499, 0.25]], "relaxed_in": "r²SCAN", "starting_structure": "a calculated one from the Alexandria database"}, "ground_state": {"method": "r²SCAN", "program": "our DFT code", "energy_above_hull_meV_per_atom": 96, "magnetic_order": "none"}, "notes_on_the_results": {"notes": ["Within 1.5 eV of the Fermi level the density of states, per eV and atom and averaged over about 0.1 eV, is highest (0.54) at −0.15 eV. Within 1.5 eV of the Fermi level it is lowest (0.24) at +1.00 eV."]}, "run_times": {"this_property": ["Our DFT code, r²SCAN single point with density of states (10 atoms, 900 k-points, 17×17×17 k-mesh for the density of states): 45 s on 16 vCPUs (AMD EPYC)."]}}